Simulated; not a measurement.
{"fragment": "AlCl2", "formula": "AlCl2", "face": "Rh(100)", "about": "Part of a network of reactions for the thermal atomic layer deposition of Rh on itself. The slab was cut from the crystal at rev-vdW-DF2's lattice (a = 3.811 Å), and is 7.6 Å thick, with its lowest 60% of atoms held. In rev-vdW-DF2 its surface energy is 14% above that of the lowest face that was tried, (111). In rev-vdW-DF2's tests of this slab with Cl, CO and an adatom, a finer k-mesh than the energies' moved an energy of adsorption by up to 0.01 eV (0.6%), a wider cell (where the site was the same) by 0.007 eV (0.4%), and more held layers by 0.02 eV (1.1%), where the percentages are of those energies' mean size.", "method": "Plane-wave PAW DFT. rev-vdW-DF2 made the structures and vibrations, from starts that learned potentials proposed, and r²SCAN+rVV10, optB88-vdW and RPBE are single points on those structures. optB88-vdW is close kin to rev-vdW-DF2, so their agreement shows little, and RPBE has no dispersion, so it binds large fragments too weakly. A star marks what is adsorbed. Each fragment is alone in its cell on a clean face, where a film that grows is crowded and rough. Energies are electronic, with no zero-point energy unless they say so. The slab is Rh80, with its lowest 48 atoms held, in a cell of 1.16 nm² by 25 Å, with a dipole correction. Its k-mesh is 2×2 shifted for structures and 3×3 for energies, which are extrapolated from a Gaussian smearing of 0.2 eV. Each energy had a search for lower electronic states. rev-vdW-DF2's also tested for a magnet, and the other methods have spin only where it found one. Free molecules and solids were relaxed in rev-vdW-DF2 too, in cells and meshes of their own, and each method has one cutoff for them and the slab. Atoms count as bonded within 1.22 times the sum of their covalent radii plus 0.1 Å, and hollows of different stacking aren't told apart. Wavenumbers are with the slab held still, so by the reduced mass the stretch of a bond to one of its atoms is too low, by up to about half where that atom is much the lighter.", "search": "The learned potential PET-MAD relaxed 112 starts, which were made by docking it at random sites. It then tried 64 changes to the lowest. Another learned potential relaxed 144 more starts. DFT relaxed 5 of the proposed structures.", "known_errors": ["Against 9 binding energies of H, O and small molecules on Ru, Rh and Ir, derived from measurements, the mean absolute error was 0.33 eV (29% of the mean size) in rev-vdW-DF2, 0.49 (43%) in r²SCAN+rVV10, 0.33 (29%) in optB88-vdW and 0.29 (25%) in RPBE. In rev-vdW-DF2, all of them were too strong. RPBE's error is mostly that of NH₃ and two alkanes, which it binds too weakly or not at all. In rev-vdW-DF2, 7 differences between them of over 0.2 eV (0.61 on average) were 25% off, and 100% had the right sign. So rev-vdW-DF2 missed our pass mark (0.2 eV and 25%, with differences under 50% off and 85% right in sign). Trends between faces are barely tested. No measured case had a halogen, a precursor or a large ligand, or was on Mo or a compound.", "In all 26 whole reactions that were checked against tabulated enthalpies (of metal halides, carbonyls and RuO₄), all four methods put the way from the gaseous precursor to the film too far uphill, by a mean 1.6 to 1.9 eV a molecule (47% to 57% of the mean size). Their spread doesn't show this error, and how it's shared among the steps is unknown.", "A random 75 early fragments were searched again, about three times as hard and from another seed. In rev-vdW-DF2 that found a state over 0.1 eV lower (3% of a mean formation energy) in 6 of them, by at most 0.8 eV. The larger ones among them had had about 50 to 65 starts on PET-MAD, where later ones have 112."], "first_starts_that_became_something_else_on_PET-MAD": {"AlCl* + Cl*": 70, "Al* + 2 Cl*": 2}, "formation_energy_eV": {"reaction": "Al(solid) + 2 HCl(g) → AlCl2* + H2(g)", "rev-vdW-DF2": -4.3, "r²SCAN+rVV10": -4.66, "optB88-vdW": -4.5, "RPBE": -3.48, "range": "1.18 eV, 28% of their mean size (0.36 eV without RPBE)", "signs": "agree"}, "in_rev-vdW-DF2": {"bonded": "Al to 4 Rh; Cl to 1 Rh", "bonds_to_the_slab_Å": {"Al1–Rh(s)": [2.56, 2.61, 2.61, 2.65], "Cl2–Rh(s)": [2.41]}, "own_bonds_Å": {"Al1–Cl2": 2.31, "Al1–Cl3": 2.12}, "bader_charge_e": 0.64, "bader_charges_e": {"Al1": 2.03, "Cl2": -0.61, "Cl3": -0.78}, "work_function_eV": {"clean": 5.37, "with_it": 5.81}, "d_band_centre_of_the_bonded_atoms_when_clean_eV": -1.69, "largest_move_of_a_slab_atom_Å": 0.1, "wavenumbers_cm-1": "32 49 52 87 133 191 195 330 506", "poses_and_their_eV_above_it_on_the_structures_mesh": [["Al to 4 Rh; Cl to 2 Rh", 0.0], ["Al to 4 Rh; Cl to 1 Rh", 0.0], ["Al to 4 Rh; Cl to 1 Rh (×2)", 0.17]], "structure_Å": "Al1 0.00 0.00 1.81; Cl2 -1.56 1.56 2.50; Cl3 0.80 -0.79 3.61; Rh(s) 1.28 1.41 0.02; Rh(s) 1.28 -1.28 0.00; Rh(s) -1.43 1.44 0.10; Rh(s) -1.41 -1.28 0.02"}, "doubts": ["Some of these results are doubtful; see the notes after them."], "notes_on_the_results": {"doubts": ["In DFT 1 of its 5 starts didn't stay whole, and the lowest of those became AlCl* + Cl*, so this minimum may be a high and short-lived one, whose energy is no guide to how strongly the face binds it."]}, "run_times": ["a search for a fragment's poses with the learned potential PET-MAD (83 atoms): 562 s on 16 vCPUs (AMD EPYC).", "relaxations with a learned potential, and not DFT (83 atoms): 16 s on one shared H100.", "rev-vdW-DF2 relaxation of a slab, 6 runs (80 to 83 atoms): 67 to 165 s each on 16 vCPUs (AMD EPYC, Intel Xeon).", "rev-vdW-DF2 single point on a slab, with a search for lower electronic states, 4 runs (80 to 83 atoms): 36 to 822 s each on 16 vCPUs (AMD EPYC, Intel Xeon).", "r²SCAN+rVV10 single point on a slab, with a search for lower electronic states, 2 runs (80 to 83 atoms): 157 to 275 s each on 16 vCPUs (AMD EPYC).", "optB88-vdW single point on a slab, with a search for lower electronic states, 2 runs (80 to 83 atoms): 126 to 129 s each on 16 vCPUs (Intel Xeon).", "RPBE single point on a slab, with a search for lower electronic states, 2 runs (80 to 83 atoms): 68 to 153 s each on 16 vCPUs (Intel Xeon).", "rev-vdW-DF2 force constants of an adsorbate by finite differences in the DFT code (83 atoms): 293 s on 16 vCPUs (AMD EPYC)."]}